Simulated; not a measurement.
{"formula": "GaBr3", "space_group": "P2_1/c", "property": "a calculation that gave no result", "of": "relaxed structure and ground state", "method": {"name": "AM05", "program": "VASP 6.6.1", "in_general": "The crystal is relaxed with density functional theory in VASP, a plane-wave PAW code, using AM05, a GGA functional, with spin. DFT starts from a learned potential's guess (PET-MAD or PET-OMat) where that lies near the starting structure, and from the starting structure too where the guess goes far. A few collinear magnetic orders are tried wherever a moment survives, and the relaxation keeps the starting symmetry unless such an order lowers it. All this is at 0 K, for perfectly ordered crystals, without zero-point energy, spin–orbit coupling, a Hubbard U or long-range dispersion forces. VASP gives the energies, forces and stresses, and our own optimiser moves the atoms and the cell, with the stress corrected for the finite cutoff."}, "notes": ["Its times may leave out other runs that it had begun."], "structure": {"relaxed_in": null, "starting_structure": "a measured one from the Crystallography Open Database", "before_relaxation": {"space_group": "P2_1/c", "cell": {"a": 8.874, "b": 5.637, "c": 11.006, "beta": 107.81}, "sites": [["Ga", "4e", 0.2005, 0.0022, 0.0496], ["Br", "4e", 0.0014, 0.7233, 0.385], ["Br", "4e", 0.3276, 0.2485, 0.4531], ["Br", "4e", 0.3297, 0.7439, 0.7096]]}}, "notes_on_the_results": {"notes": ["The electrons did not reach self-consistency."]}, "run_times": {"this_calculation": ["VASP, AM05 single point (16 atoms, 12 k-points, spin-polarised, light settings): 51 s on 32 vCPUs (AMD EPYC).", "The learned potential PET-OMat, finite-difference Hessian to precondition DFT's relaxation, 2 runs (16 atoms): 9 to 10 s each on 4 vCPUs (AMD EPYC).", "VASP, AM05 relaxation, unconverged (16 atoms, 12 k-points, 26 steps): 78 min on 32 vCPUs (AMD EPYC).", "VASP, AM05 relaxation, with its SCF unconverged, 2 runs (16 atoms, 9 k-points): 26 to 46 min each on 32 vCPUs (AMD EPYC).", "VASP, check of an input that wasn't run, unfinished: 1 s on 32 vCPUs (AMD EPYC).", "Together these used 80 vCPU-hours."]}}